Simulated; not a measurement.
{"formula": "Ca2NiAs2", "space_group": "Cmc2_1", "property": "plasma frequency and Fermi velocity", "method": {"name": "r²SCAN", "program": "The DFT code and BoltzTraP2 26.3.1", "known_error": "In our tests on 28 metals, its plasma frequencies missed the measured ones by 13% in the median and were mostly too high, most of all in the magnets Fe and FeSn, at 1.7 and 2.6 times the measured."}, "notes": ["BoltzTraP2 interpolated the bands from 567 irreducible k-points. The sums over the Fermi surface are at 300 K, without spin–orbit coupling. The plasma frequency is Drude's, unscreened. All electrons are taken to have one mean free path λ, which isn't calculated. Correlations that make electrons heavier are left out.", "These are the figures of the magnetic order that is given, and can change much with that order."], "caution": "Some of these results are doubtful; see the notes after them.", "values": {"plasma_frequency_eV": 2.47, "rms_fermi_velocity_1e5_m_per_s": 3.39, "resistivity_times_mean_free_path_1e-16_ohm_m2": 30.2, "lowest_plasma_frequency_eV": 0.41, "highest_plasma_frequency_eV": 4.08, "resistivity_times_mean_free_path_along_best_axis_1e-16_ohm_m2": 11.4, "resistivity_times_mean_free_path_along_worst_axis_1e-16_ohm_m2": 813}, "structure": {"cell": {"a": 4.16, "b": 15.2, "c": 7.138}, "sites": [["Ca", "4a", 0, 0.0288, 0], ["Ca", "4a", 0, 0.2115, 0.3216], ["Ni", "4a", 0, 0.4085, 0.1396], ["As", "4a", 0, 0.159, 0.711], ["As", "4a", 0, 0.437, 0.7922]], "relaxed_in": "r²SCAN", "starting_structure": "a calculated one from the Alexandria database"}, "ground_state": {"method": "r²SCAN", "program": "dft", "energy_above_hull_meV_per_atom": 90, "magnetic_order": "antiferromagnetic"}, "notes_on_the_results": {"notes": ["The plasma frequency is 4.08 eV along a, 1.22 along c and 0.41 along b, with a root mean square of 2.47. On their own k-mesh, these sums have 0.46 states per eV and atom at the Fermi level.", "The resistivity times λ is 11.4 × 10⁻¹⁶ Ω m² along a, 98.6 along c and 813 along b, with a harmonic mean of 30.2.", "Its free electrons move almost only along one direction. Such a metal often opens a gap by a Peierls distortion, which needs a larger cell or less symmetry than the relaxation allows.", "The remaining notes are on the crystal's structure and ground state.", "Another structure of this formula, one from Alexandria in space group C2/m, lies 40 meV per atom below the crystal.", "Only some starts reach its moments, and DFT often gives such a metal moments that the real one lacks, so this one's may not be real."]}, "run_times": {"this_property": ["r²SCAN single point with band energies, 8 runs (20 atoms, 192 k-points, spin-polarised): from 1.8 min (bands at 42 k-points) to 8.5 min (bands at 283 k-points) on 16 vCPUs (Intel Xeon), summing to 45 min.", "BoltzTraP2, band interpolation and Boltzmann transport, 4 runs (20 atoms, 22 bands): from 3 s (96 irreducible k-points) to 5 s (567 irreducible k-points) on 4 vCPUs, summing to 18 s.", "Together these used 12 vCPU-hours."]}}